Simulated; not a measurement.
{"case": "O as an interstitial at the interface of Ge on Si(001)", "method": "The results below are calculated by density functional theory, and not measured. Each follows the name of its functional. The learned potential PET-MAD relaxed 130 starting structures. From its lowest, the roomiest holes and displacements of the best, r²SCAN in our DFT code (PAW, 500 eV, Gaussian smearing of 0.1 eV) relaxed 38 to 0.02 eV/Å on a shifted 3×3 k-mesh, and gave the listed sites' values on 7×7. The cell keeps the clean superlattice's size. HSE06, also in our DFT code, ran on the whole cell at r²SCAN's structures. Its value is its difference from r²SCAN on 3×3, added to r²SCAN's. Taking that on 2×2 instead moves the energies and shifts that are given by up to 0.01 eV. Band edges are the bulk crystal's in the same functional, placed in the cell by the potential at its atoms. For the lower density, only each region's lowest site, and any undistorted rival of a distorted one, were relaxed again by r²SCAN in a wider cell, with spin where they had it and values on 4×4. The meshes leave a change of under about 0.03 eV between the densities unresolved. A site has spin only where a moment is given. Nothing has spin–orbit coupling.", "check_against_measurements": "Eight partition energies, of B, P and As between Si or Ge and SiGe and of Be and Zn at junctions on GaAs and InP, were compared with values worked out from measured concentrations, after scaling to the measured alloy where that differed. r²SCAN had the preferred side right in all eight and missed them by 0.05 eV (root mean square), and HSE06 by 0.07 eV, against 0.12 eV for guessing no preference. Arsenic was tested only against Ge, and the values on Si are means over two ordered alloys, of which that with 25% Ge gave P no preference. No measurement tested the segregation energies to the interface itself, the shifts, the offsets, any interstitial, any other dopant or host, or any other sort of junction.", "numerical_checks": "In 13 cases at such junctions, r²SCAN single points in VASP came within 0.02 eV of our DFT code's for one segregation energy each and any shift, and a finer k-mesh moved those by up to 0.02 eV. A longer search found no lower site for that energy. In eight more, with Li, Na, Cu, Br, Tl, Pb, Sc and Cd, r²SCAN in VASP came within 0.03 eV.", "limits": "This is one ordered interface at 0 K, with one dopant atom in each cell. It has no steps, dislocations, vacancies, clusters or second phases, which can dominate a real sample, and nothing tests whether so much of the dopant would dissolve.", "interface": "Calculated figures here are r²SCAN's, unless another method is named. The cell is a coherent (001) superlattice of 27 Å of Si and 29 Å of Ge, in the diamond structure, at r²SCAN's lattice constant of Si (a = 5.444 Å). The Ge is compressed by 4.1% in the plane. In r²SCAN the clean cell has a gap of only 0.17 eV on a k-mesh through Γ, so a small shift of the bands can move charge between the layers. The atoms and the period were relaxed in r²SCAN from the ideal lattice's sites. No intermixed or stepped interface was tried, and there are no dislocations.", "definitions": "The segregation energy is that of the cell with O on the lowest site found at the interface, less that with it on the lowest found in one side's interior, both as an interstitial. It is negative where the dopant prefers the interface, which reaches from about 2.7 Å under the boundary to 2.9 Å over it. The boundary is the height at which Si, below, meets Ge. The energies in sites count from that lowest site at the interface. Every cell is neutral and has one dopant, so in an interior too the dopants form a sheet. Its carriers can pass to the other side, 1 to 2 nm away, so that reference isn't a bulk crystal's at a set Fermi level. The shift is the rise that the dopant gives to the bands of Ge against those of Si, from the electrostatic potential at each side's deep atoms, followed along its slope to the boundary. Only one of the cell's two interfaces is doped. An offset is the edge of Ge less that of Si. O was also tried in place of Ge or Si, with DFT only where the potential put that near the lowest. Sites that replace different atoms are compared at the chemical potentials that the crystals Si and Ge set.", "warnings": ["Some of these results are doubtful; see the notes after them."], "dopant_density_in_1e14_per_cm2": 1.69, "segregation_energy_eV": {"from the interior of Si": {"r2SCAN": -0.06, "HSE06": -0.06}, "from the interior of Ge": {"r2SCAN": -1.67, "HSE06": -1.68}}, "band_offset_shift_eV": {"r2SCAN": 0.05, "HSE06": 0.06}, "lowest_site_at_the_interface": {"relaxed_in": "r2SCAN", "place": "the interface", "sort": "as an interstitial", "height_over_the_boundary_A": -0.9, "neighbours": "2 Si at 1.62 to 1.63 Å"}, "partition_energy_eV": {"inside Ge less inside Si": {"r2SCAN": 1.6, "HSE06": 1.63}}, "band_offsets_eV": {"r2SCAN": {"clean": {"valence": 0.81, "conduction": 0.32}, "doped": {"valence": 0.86, "conduction": 0.37}}, "HSE06": {"clean": {"valence": 0.87, "conduction": 0.27}, "doped": {"valence": 0.93, "conduction": 0.33}}}, "at_a_lower_density_in_r2SCAN": {"dopant_density_in_1e14_per_cm2": 0.84, "segregation_energy_eV": {"from the interior of Si": -0.06, "from the interior of Ge": -1.74}, "band_offset_shift_eV": 0.0, "neighbours_at_the_interface": "2 Si at 1.61 Å"}, "sites": [{"relaxed_in": "r2SCAN", "place": "the interior of Si", "sort": "as an interstitial", "height_over_the_boundary_A": -14.1, "neighbours": "2 Si at 1.62 to 1.63 Å", "counts_as_the_interface": false, "energy_eV": {"r2SCAN": 0.06, "HSE06": 0.06}}, {"relaxed_in": "r2SCAN", "place": "the interior of Si", "sort": "as an interstitial", "height_over_the_boundary_A": -13.2, "neighbours": "2 Si at 1.62 to 1.63 Å", "counts_as_the_interface": false, "energy_eV": {"r2SCAN": 0.06}}, {"relaxed_in": "r2SCAN", "place": "the interface", "sort": "as an interstitial", "height_over_the_boundary_A": -3.2, "neighbours": "2 Si at 1.62 to 1.63 Å", "counts_as_the_interface": true, "energy_eV": {"r2SCAN": 0.06}, "band_offset_shift_eV": {"r2SCAN": -0.09}}, {"relaxed_in": "r2SCAN", "place": "the interface", "sort": "as an interstitial", "height_over_the_boundary_A": -2.3, "neighbours": "2 Si at 1.62 to 1.63 Å", "counts_as_the_interface": true, "energy_eV": {"r2SCAN": 0.05}, "band_offset_shift_eV": {"r2SCAN": 0.05}}, {"relaxed_in": "r2SCAN", "place": "the interface", "sort": "as an interstitial", "height_over_the_boundary_A": -1.8, "neighbours": "2 Si at 1.62 Å", "counts_as_the_interface": true, "energy_eV": {"r2SCAN": 0.01, "HSE06": 0.01}, "band_offset_shift_eV": {"r2SCAN": -0.08, "HSE06": -0.09}}, {"relaxed_in": "r2SCAN", "place": "the interface", "sort": "as an interstitial", "height_over_the_boundary_A": -0.9, "neighbours": "2 Si at 1.62 to 1.63 Å", "counts_as_the_interface": true, "energy_eV": {"r2SCAN": 0.0, "HSE06": 0.0}, "band_offset_shift_eV": {"r2SCAN": 0.05, "HSE06": 0.06}}, {"relaxed_in": "r2SCAN", "place": "the interior of Ge", "sort": "as an interstitial", "height_over_the_boundary_A": 13.9, "neighbours": "2 Ge at 1.77 to 1.78 Å", "counts_as_the_interface": false, "energy_eV": {"r2SCAN": 1.67}}, {"relaxed_in": "r2SCAN", "place": "the interior of Ge", "sort": "as an interstitial", "height_over_the_boundary_A": 15.3, "neighbours": "2 Ge at 1.77 to 1.78 Å", "counts_as_the_interface": false, "energy_eV": {"r2SCAN": 1.67, "HSE06": 1.68}}], "change_in_an_electrons_potential_energy": {"about": "In r²SCAN, with the dopant on that lowest site: the median over the other atoms in slices of 4 Å, against the deep atoms of Si.", "height_over_the_boundary_A": [-26, -22, -18, -14, -10, -6, -2, 2, 7, 10, 14, 18, 22, 25, 28], "eV": [0.01, 0.01, 0.0, 0.0, 0.0, -0.02, -0.03, 0.03, 0.02, 0.02, 0.02, 0.02, 0.02, 0.01, 0.01]}, "structures": {"about": "Cartesian positions in Å, both relaxed in r²SCAN. The doped one has the lowest site at the interface, and began from PET-MAD's relaxed structure. Atoms count from 1.", "cell": [[7.6995, 0.0, 0.0], [0.0, 7.6995, 0.0], [0.0, 0.0, 56.3538]], "boundary_z": 27.24, "clean": ["Si -0.001 0.001 0.698", "Si -0.001 3.850 0.698", "Si 3.849 0.000 0.698", "Si 3.849 3.850 0.699", "Si 1.924 0.000 2.054", "Si 1.924 3.850 2.054", "Si 5.774 0.000 2.054", "Si 5.774 3.850 2.054", "Si 1.924 1.925 3.415", "Si 1.924 5.775 3.416", "Si 5.774 1.925 3.415", "Si 5.774 5.775 3.416", "Si -0.001 1.925 4.776", "Si -0.001 5.775 4.776", "Si 3.849 1.925 4.776", "Si 3.849 5.775 4.776", "Si -0.001 0.000 6.136", "Si -0.001 3.850 6.136", "Si 3.849 0.000 6.137", "Si 3.849 3.850 6.136", "Si 1.924 0.000 7.497", "Si 1.924 3.850 7.497", "Si 5.774 0.001 7.497", "Si 5.774 3.850 7.497", "Si 1.924 1.925 8.858", "Si 1.924 5.775 8.857", "Si 5.774 1.926 8.857", "Si 5.774 5.775 8.857", "Si -0.001 1.925 10.218", "Si -0.001 5.775 10.218", "Si 3.849 1.925 10.218", "Si 3.849 5.775 10.218", "Si -0.001 0.000 11.578", "Si -0.001 3.850 11.578", "Si 3.849 0.000 11.578", "Si 3.849 3.850 11.578", "Si 1.924 0.000 12.939", "Si 1.924 3.850 12.939", "Si 5.774 0.000 12.939", "Si 5.774 3.850 12.939", "Si 1.924 1.925 14.299", "Si 1.924 5.775 14.299", "Si 5.774 1.925 14.299", "Si 5.774 5.775 14.299", "Si -0.001 1.925 15.660", "Si -0.001 5.774 15.660", "Si 3.849 1.925 15.660", "Si 3.849 5.775 15.660", "Si -0.001 0.000 17.020", "Si -0.001 3.850 17.020", "Si 3.849 0.000 17.020", "Si 3.849 3.850 17.020", "Si 1.924 0.000 18.381", "Si 1.924 3.850 18.381", "Si 5.774 0.000 18.381", "Si 5.774 3.850 18.381", "Si 1.925 1.925 19.741", "Si 1.924 5.775 19.741", "Si 5.774 1.925 19.741", "Si 5.774 5.775 19.741", "Si 0.000 1.924 21.102", "Si -0.001 5.774 21.102", "Si 3.850 1.924 21.102", "Si 3.849 5.774 21.101", "Si -0.001 -0.001 22.462", "Si -0.001 3.849 22.462", "Si 3.849 -0.001 22.462", "Si 3.849 3.849 22.462", "Si 1.924 -0.001 23.822", "Si 1.924 3.849 23.823", "Si 5.773 0.000 23.822", "Si 5.774 3.849 23.823", "Si 1.924 1.924 25.184", "Si 1.925 5.774 25.184", "Si 5.774 1.924 25.184", "Si 5.774 5.774 25.184", "Si -0.001 1.924 26.540", "Si 0.000 5.774 26.540", "Si 3.849 1.924 26.540", "Si 3.849 5.774 26.540", "Ge -0.002 -0.001 27.943", "Ge -0.001 3.849 27.943", "Ge 3.848 -0.001 27.943", "Ge 3.849 3.849 27.943", "Ge 1.923 0.000 29.405", "Ge 1.924 3.849 29.405", "Ge 5.773 -0.001 29.405", "Ge 5.774 3.850 29.404", "Ge 1.925 1.925 30.861", "Ge 1.925 5.774 30.861", "Ge 5.775 1.925 30.861", "Ge 5.775 5.774 30.861", "Ge 0.000 1.925 32.319", "Ge 0.000 5.775 32.319", "Ge 3.850 1.925 32.318", "Ge 3.850 5.774 32.319", "Ge -0.001 0.000 33.777", "Ge -0.001 3.850 33.777", "Ge 3.849 0.000 33.776", "Ge 3.848 3.849 33.777", "Ge 1.924 0.001 35.235", "Ge 1.924 3.850 35.235", "Ge 5.774 0.000 35.235", "Ge 5.774 3.850 35.235", "Ge 1.925 1.925 36.694", "Ge 1.924 5.775 36.692", "Ge 5.775 1.925 36.693", "Ge 5.774 5.775 36.693", "Ge 0.000 1.924 38.151", "Ge -0.001 5.775 38.151", "Ge 3.850 1.926 38.151", "Ge 3.849 5.775 38.151", "Ge 0.000 0.000 39.610", "Ge -0.001 3.850 39.609", "Ge 3.849 0.001 39.609", "Ge 3.849 3.851 39.609", "Ge 1.925 0.001 41.067", "Ge 1.924 3.851 41.067", "Ge 5.774 0.000 41.067", "Ge 5.774 3.850 41.067", "Ge 1.924 1.926 42.525", "Ge 1.924 5.775 42.525", "Ge 5.774 1.925 42.525", "Ge 5.774 5.774 42.526", "Ge -0.001 1.926 43.983", "Ge -0.001 5.775 43.983", "Ge 3.849 1.925 43.983", "Ge 3.849 5.775 43.983", "Ge 0.000 0.001 45.441", "Ge 0.000 3.850 45.441", "Ge 3.850 0.000 45.441", "Ge 3.850 3.850 45.442", "Ge 1.925 0.000 46.899", "Ge 1.925 3.849 46.899", "Ge 5.775 0.001 46.899", "Ge 5.775 3.851 46.900", "Ge 1.924 1.925 48.357", "Ge 1.924 5.774 48.357", "Ge 5.773 1.926 48.357", "Ge 5.774 5.776 48.357", "Ge -0.001 1.925 49.815", "Ge 0.000 5.775 49.816", "Ge 3.849 1.925 49.816", "Ge 3.849 5.775 49.815", "Ge 0.000 0.001 51.274", "Ge 0.000 3.850 51.273", "Ge 3.850 0.000 51.273", "Ge 3.850 3.851 51.273", "Ge 1.925 0.001 52.732", "Ge 1.925 3.850 52.731", "Ge 5.775 0.000 52.731", "Ge 5.775 3.850 52.731", "Ge 1.924 1.926 54.187", "Ge 1.924 5.775 54.187", "Ge 5.774 1.925 54.187", "Ge 5.774 5.775 54.187", "Ge -0.001 1.925 55.649", "Ge -0.001 5.775 55.649", "Ge 3.849 1.925 55.649", "Ge 3.849 5.775 55.649"], "doped": ["Si -0.021 0.005 0.582", "Si -0.021 3.855 0.582", "Si 3.829 0.005 0.582", "Si 3.829 3.855 0.582", "Si 1.902 0.005 1.934", "Si 1.902 3.855 1.934", "Si 5.752 0.005 1.934", "Si 5.752 3.855 1.934", "Si 1.895 1.930 3.293", "Si 1.895 5.780 3.293", "Si 5.744 1.930 3.293", "Si 5.744 5.780 3.293", "Si -0.033 1.930 4.650", "Si -0.033 5.780 4.650", "Si 3.817 1.930 4.650", "Si 3.817 5.780 4.650", "Si -0.040 0.006 6.007", "Si -0.040 3.855 6.007", "Si 3.810 0.006 6.007", "Si 3.810 3.855 6.007", "Si 1.883 0.006 7.365", "Si 1.883 3.855 7.365", "Si 5.732 0.006 7.364", "Si 5.732 3.855 7.364", "Si 1.876 1.930 8.722", "Si 1.875 5.780 8.721", "Si 5.725 1.930 8.722", "Si 5.725 5.780 8.721", "Si -0.052 1.930 10.079", "Si -0.052 5.780 10.078", "Si 3.798 1.930 10.080", "Si 3.798 5.780 10.078", "Si -0.059 0.005 11.435", "Si -0.059 3.856 11.435", "Si 3.791 0.005 11.436", "Si 3.791 3.856 11.436", "Si 1.863 0.004 12.792", "Si 1.863 3.857 12.792", "Si 5.714 0.005 12.794", "Si 5.714 3.856 12.794", "Si 1.854 1.930 14.146", "Si 1.857 5.780 14.152", "Si 5.706 1.930 14.149", "Si 5.707 5.780 14.153", "Si -0.071 1.931 15.506", "Si -0.069 5.780 15.511", "Si 3.776 1.931 15.502", "Si 3.780 5.780 15.510", "Si -0.077 0.008 16.867", "Si -0.077 3.853 16.867", "Si 3.770 0.010 16.863", "Si 3.770 3.851 16.863", "Si 1.846 0.009 18.225", "Si 1.846 3.852 18.225", "Si 5.692 0.012 18.218", "Si 5.692 3.849 18.218", "Si 1.848 1.931 19.590", "Si 1.833 5.780 19.576", "Si 5.696 1.931 19.587", "Si 5.670 5.780 19.561", "Si -0.078 1.931 20.949", "Si -0.112 5.780 20.907", "Si 3.774 1.931 20.951", "Si 3.755 5.780 20.934", "Si -0.104 -0.016 22.283", "Si -0.104 3.877 22.283", "Si 3.758 -0.002 22.302", "Si 3.758 3.863 22.302", "Si 1.818 -0.029 23.640", "Si 1.819 3.890 23.640", "Si 5.683 -0.015 23.664", "Si 5.683 3.876 23.664", "Si 1.535 1.931 24.902", "Si 1.903 5.781 25.069", "Si 5.611 1.931 24.982", "Si 5.750 5.781 25.052", "Si -0.244 1.931 26.375", "Si -0.016 5.781 26.414", "Si 4.084 1.931 26.695", "Si 3.862 5.781 26.436", "Ge 0.041 0.021 27.799", "Ge 0.041 3.841 27.799", "Ge 4.020 -0.066 27.943", "Ge 4.020 3.928 27.943", "Ge 1.994 0.024 29.263", "Ge 1.994 3.837 29.262", "Ge 5.920 -0.049 29.393", "Ge 5.921 3.910 29.393", "Ge 1.986 1.931 30.750", "Ge 1.974 5.780 30.717", "Ge 5.849 1.931 30.775", "Ge 5.908 5.780 30.884", "Ge 0.074 1.930 32.230", "Ge 0.136 5.780 32.291", "Ge 3.910 1.930 32.215", "Ge 3.895 5.780 32.208", "Ge 0.087 0.022 33.710", "Ge 0.086 3.839 33.710", "Ge 3.904 0.004 33.675", "Ge 3.904 3.857 33.675", "Ge 2.003 0.017 35.164", "Ge 2.002 3.843 35.164", "Ge 5.834 0.003 35.132", "Ge 5.834 3.858 35.132", "Ge 1.995 1.930 36.627", "Ge 1.984 5.780 36.604", "Ge 5.826 1.930 36.591", "Ge 5.829 5.780 36.595", "Ge 0.048 1.930 38.055", "Ge 0.052 5.780 38.055", "Ge 3.918 1.930 38.073", "Ge 3.907 5.780 38.060", "Ge 0.043 0.006 39.513", "Ge 0.043 3.855 39.512", "Ge 3.901 0.002 39.521", "Ge 3.901 3.859 39.521", "Ge 1.967 0.006 40.969", "Ge 1.967 3.855 40.969", "Ge 5.822 0.003 40.977", "Ge 5.822 3.858 40.977", "Ge 1.960 1.930 42.427", "Ge 1.959 5.780 42.426", "Ge 5.811 1.930 42.430", "Ge 5.813 5.780 42.435", "Ge 0.034 1.930 43.886", "Ge 0.036 5.780 43.889", "Ge 3.882 1.930 43.884", "Ge 3.881 5.780 43.884", "Ge 0.025 0.006 45.343", "Ge 0.025 3.854 45.343", "Ge 3.873 0.006 45.341", "Ge 3.873 3.855 45.341", "Ge 1.947 0.006 46.799", "Ge 1.947 3.855 46.799", "Ge 5.796 0.005 46.797", "Ge 5.796 3.855 46.797", "Ge 1.938 1.930 48.256", "Ge 1.938 5.780 48.254", "Ge 5.787 1.930 48.254", "Ge 5.787 5.780 48.254", "Ge 0.010 1.930 49.710", "Ge 0.010 5.780 49.710", "Ge 3.861 1.930 49.711", "Ge 3.860 5.780 49.710", "Ge 0.001 0.005 51.166", "Ge 0.001 3.855 51.166", "Ge 3.851 0.005 51.167", "Ge 3.851 3.855 51.167", "Ge 1.923 0.005 52.622", "Ge 1.923 3.855 52.622", "Ge 5.773 0.005 52.622", "Ge 5.773 3.855 52.622", "Ge 1.914 1.930 54.076", "Ge 1.914 5.780 54.076", "Ge 5.764 1.930 54.076", "Ge 5.764 5.780 54.076", "Ge -0.013 1.930 55.535", "Ge -0.013 5.780 55.535", "Ge 3.837 1.930 55.535", "Ge 3.837 5.780 55.535", "O 2.550 1.931 26.173"]}, "notes_on_the_results": {"warnings": ["In r²SCAN a site at the interface is only 0.01 eV over the interface's lowest and gives a shift of −0.08 eV, so the shift hangs on which is taken.", "In r²SCAN a site at the interface is only 0.06 eV over the interface's lowest and gives a shift of −0.09 eV, so the shift hangs on which is taken."]}, "run_times": ["r²SCAN relaxation in our DFT code, 39 runs (160 to 161 atoms): 106 to 1,029 s each on 16 vCPUs (AMD EPYC).", "search of the dopant's sites with the learned potential PET-MAD (160 atoms): 391 s on 16 vCPUs (AMD EPYC).", "r²SCAN single point in our DFT code, 19 runs (2 to 161 atoms): 8 to 352 s each on 16 vCPUs (AMD EPYC).", "r²SCAN single point in our DFT code, 13 runs (160 to 321 atoms): 180 to 870 s each on 32 vCPUs (AMD EPYC).", "HSE06 single point in our DFT code, 10 runs (160 to 161 atoms): 96 to 387 s each on 32 vCPUs (AMD EPYC).", "r²SCAN relaxation in our DFT code, 4 runs (320 to 321 atoms): 99 to 709 s each on 32 vCPUs (AMD EPYC).", "r²SCAN band edges of a bulk crystal in our DFT code, 4 runs (2 atoms): 4 to 6 s each on 16 vCPUs (AMD EPYC).", "HSE06 band edges of a bulk crystal in our DFT code, 2 runs (2 atoms): 6 to 8 s each on 16 vCPUs (AMD EPYC)."]}